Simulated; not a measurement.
{"formula": "Cs2KMgF6", "space_group": "Fm-3m", "property": "effective masses", "method": {"name": "r²SCAN without spin–orbit coupling or phonons, as the bare bands' conductivity masses, averaged over each edge's carriers at 300 K", "program": "The DFT code and BoltzTraP2 26.3.1", "known_error": "Our tests don't cover masses that fail their checks, or that are from a gap under 0.1 eV."}, "notes": ["Values are capped at 50 mₑ. A heavier mass is only rough, and the interpolation's noise can make it far too light.", "The remaining notes are on the crystal's structure and ground state.", "By the formula's charges, its anions' p bands have holes, which r²SCAN tends to spread too far. A real crystal would probably trap those, on single anions or between two, and so have a wider gap.", "r²SCAN can choose the wrong magnetic order, or give one to a crystal that really has none."], "caution": "Some of these results are doubtful; see the notes after them.", "values": {"electron_mass_mₑ": null, "hole_mass_mₑ": null}, "structure": {"cell": {"a": 9.078}, "sites": [["Cs", "8c", 0.25, 0.25, 0.25], ["K", "4a", 0, 0, 0], ["Mg", "4b", 0.5, 0.5, 0.5], ["F", "24e", 0.2825, 0, 0]], "relaxed_in": "r²SCAN", "starting_structure": "a calculated one from the Alexandria database"}, "ground_state": {"method": "r²SCAN", "program": "dft", "energy_above_hull_meV_per_atom": 50, "magnetic_order": "antiferromagnetic", "kind_of_order_is_decided_in_this_method": false}, "notes_on_the_results": {"notes": ["Carrier masses, by BoltzTraP2 on the DFT code's bands in r²SCAN without spin–orbit coupling, whose gap is 0.05 eV. They are averaged over the carriers in all of a band edge's valleys at 300 K, with one relaxation time, and over magnetic domains. The figures in these notes are only a guide, and aren't given as values.", "Electrons: 75 mₑ in all directions. Their density-of-states mass, with all bands and valleys, is 22.2 mₑ. At the edge's own wavevector, the next band of its spin lies 9.51 eV higher. Among the states within 0.1 eV of the edge, that vertical distance falls to about 7.78 eV.", "Holes: 23.2 mₑ in all directions. Their density-of-states mass, with all bands and valleys, is 20.2 mₑ. Two bands of one spin meet at the edge, to within 5 meV.", "The magnetic cell is twice as large as the crystal's primitive cell. That folds the bands, so the next band can be the same one, brought from another wavevector.", "With a gap under 0.1 eV the masses are unsure, since a slight error in the levels could close it, or change a light mass greatly.", "The remaining notes are on the crystal's structure and ground state.", "The magnetic order is undecided, since the lowest states are too close to rank with confidence."]}, "run_times": {"this_property": ["r²SCAN single point with band energies, 5 runs (20 atoms, 256 k-points, spin-polarised): from 13 s (bands at 1 k-point) to 72 s (bands at 320 k-points) on 16 vCPUs (Intel Xeon), summing to 3.5 min.", "BoltzTraP2, band interpolation and Boltzmann transport (20 atoms, 24 bands, 94 irreducible k-points): 12 s on 4 vCPUs (Intel Xeon).", "Together these used 57 vCPU-minutes."]}}